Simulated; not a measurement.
{"formula": "Ba4MgGa3", "space_group": "Pmm2", "property": "magnetic ground state among collinear orders", "method": {"name": "r²SCAN", "program": "dft", "known_error": "On metals with no moment on V to Ni or in an f shell in our tests, it told rightly whether a magnet has a net moment or is an antiferromagnet in 4 of 7, gave moments to 7 of 18 that have no magnetic order, and made weak magnets' moments several times too large. Its competing phases and elements may have used any of our builds. Put on one zero, their energies agreed within 0.13 meV per atom in nine of ten, but about one magnetic run in fifty ended in another state."}, "notes": ["The moments are spins alone, and a site's is that within a sphere whose radius is about 0.4 of its atom's shortest bond.", "A label such as Ba1 counts that element's sites, in the structure's order."], "caution": "Some of these results are doubtful; see the notes after them.", "structure": {"cell": {"a": 4.749, "b": 5.406, "c": 11.553}, "sites": [["Ba", "1a", 0, 0, 0], ["Ba", "1b", 0, 0.5, 0.4793], ["Ba", "1c", 0.5, 0, 0.2806], ["Ba", "1d", 0.5, 0.5, 0.7818], ["Mg", "1a", 0, 0, 0.6761], ["Ga", "1b", 0, 0.5, 0.1857], ["Ga", "1c", 0.5, 0, 0.5754], ["Ga", "1d", 0.5, 0.5, 0.0858]], "relaxed_in": "r²SCAN", "starting_structure": "a calculated one from the Alexandria database"}, "values": {"magnetic_order": "antiferromagnetic", "kind_of_order_is_decided_in_this_method": true, "net_moment_μB_per_formula_unit": 0.0, "site_moments_μB": {"Ba1": [0.01, -0.01], "Ba2": [0.01, -0.01], "Mg": [0.01, -0.01], "Ga1": [0.01, -0.01]}, "list_of_orders": [{"order": "the ground state's order (spins opposed in all of the Ba2–Ga1 pairs at 3.39 Å)", "energy_meV_per_magnetic_atom": -6.0}, {"order": "spins opposed in all of the Ba4–Ba4 pairs at 5.39 Å and all of the Ga3–Ga3 pairs at 5.39 Å", "energy_meV_per_magnetic_atom": -3.7}, {"order": "spins opposed in all of the Ba4–Ba4 pairs at 5.39 Å", "energy_meV_per_magnetic_atom": -3.2}, {"order": "parallel spins", "energy_meV_per_magnetic_atom": 0}]}, "ground_state": {"method": "r²SCAN", "program": "dft", "energy_above_hull_meV_per_atom": 72}, "notes_on_the_results": {"notes": ["By their coarse meshes of k-points, the list's energies can be several meV off.", "Spins are opposed in all of the Ba2–Ga1 pairs at 3.39 Å and in all of the Ba1–Ga1 pairs at 3.45 Å. Each spin is spread over several atoms or lies between them. The spin density's absolute value adds up to 0.73 μB per formula unit, and the moments within atomic spheres, without their signs, to 0.05. The state that counts as parallel spins has a net moment of 1.05 μB per formula unit. DFT often gives a metal weak moments that the real one lacks, so this one's may not be real.", "This is the lowest state found from 21 collinear starts. The list's distances and energies, per magnetic atom, are from rougher runs with fewer k-points, on the structure relaxed from parallel spins. With the two compared states relaxed and with the full k-points, this state lies 6.1 meV per magnetic atom below parallel spins. Most of the moment lies outside the spheres of the atoms that count as magnetic, so these energies aren't couplings between those atoms' spins. The list leaves out the starts that lost their opposed spins, or that were compared only on other k-points, and some higher states. The atoms that count as magnetic here are half of the Ba, all of the Mg and 1/3 of the Ga."]}}